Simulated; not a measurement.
{"formula": "TlIF6", "space_group": "R-3m", "property": "spin–orbit splittings at the band edges", "method": {"name": "r²SCAN with spin–orbit coupling", "program": "dft", "known_error": "In our tests on 11 semiconductors with no atom heavier than tellurium, r²SCAN's split-off energies were typically 5% under the measured ones (in Carrier and Wei, arXiv:cond-mat/0403409), while its gaps are usually too narrow, and its spin splittings have had only one test against measurement (Sakano et al., arXiv:1205.3005)."}, "notes": ["The bands, and so the gap, were made self-consistent with spin–orbit coupling, with no atom moved.", "The crystal has an inversion, which with time reversal keeps every level twofold, so no band's spins are split.", "Coordinates of k are in the reciprocal axes of the conventional cell.", "The remaining notes are on the crystal's structure and ground state.", "The gap of a halide in r²SCAN is typically 25 to 35% too narrow, by our tests.", "With spin–orbit coupling a gap in r²SCAN is usually too narrow, so it needn't be nearer the real one than the gap without."], "values": {"r²SCAN_gap_without_the_coupling_eV": 3.72, "r²SCAN_gap_with_the_coupling_eV": 3.38, "valence_top_at": "Γ", "conduction_bottom_at": "zone-boundary point k = (0.5, 0.5, 0)", "valence_spin_splitting_meV": 0, "valence_spin_splitting_coefficient_α_eV_Å": 0, "conduction_spin_splitting_meV": 0, "conduction_spin_splitting_coefficient_α_eV_Å": 0}, "structure": {"cell": {"a": 7.87, "c": 7.913}, "sites": [["Tl", "3a", 0, 0, 0], ["I", "3b", 0, 0, 0.5], ["F", "18h", 0.1175, 0.8825, 0.6509]], "relaxed_in": "r²SCAN", "starting_structure": "a calculated one, made by putting other elements into a structure from the Materials Project or the Crystallography Open Database and relaxing it with the learned potential PET-OMat"}, "ground_state": {"method": "r²SCAN", "program": "dft", "energy_above_hull_meV_per_atom": 61, "magnetic_order": "none"}, "notes_on_the_results": {"notes": ["Without the coupling, the conduction edge at the zone-boundary point k = (0.5, 0.5, 0) has three levels within 709 meV. With it, the second pair of levels there lies 703 meV higher than the first, and the third 1.21 eV higher. The closest fit to one threefold level has a split-off energy of 807 meV. That doesn't count as a value, since levels so far apart may be unrelated, and fit by chance.", "Without the coupling, the valence edge isn't a threefold level that lies clear of the other bands, so it gets no split-off energy."]}, "run_times": {"this_property": ["r²SCAN+SOC single point with band energies (8 atoms, 80 k-points, with a search for the band edges over many further k-points): 7 s on 16 vCPUs (Intel Xeon)."]}}